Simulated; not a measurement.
{"formula": "Ca3Pt8Ag", "space_group": "R3m", "property": "electric field gradients and quadrupole couplings", "method": {"name": "r²SCAN", "program": "dft", "known_error": "These runs use's own PAW data, which differ from the ground state's."}, "notes": ["The gradients are for atoms at rest. Vzz is the tensor's principal value of largest size. A coupling is the size of eQVzz/h, for the isotope's tabulated quadrupole moment Q (Stone, IAEA, INDC(NDS)-0833, 2021). A site's number counts its element's sites in the structure's order.", "Spin–orbit coupling is left out, which can move the gradients at and beside Pt. In our tests it moved some heavy elements' by next to nothing, and Bi's in Bi₂Se₃ by over half."], "caution": "Some of these results are doubtful; see the notes after them.", "structure": {"cell": {"a": 5.368, "c": 26.331}, "sites": [["Ca", "3a", 0, 0, 0], ["Ca", "3a", 0, 0, 0.1288], ["Ca", "3a", 0, 0, 0.51], ["Pt", "3a", 0, 0, 0.3165], ["Pt", "3a", 0, 0, 0.8167], ["Pt", "9b", 0.1671, 0.8329, 0.3997], ["Pt", "9b", 0.1667, 0.8333, 0.9003], ["Ag", "3a", 0, 0, 0.6314]], "relaxed_in": "r²SCAN", "starting_structure": "a calculated one from the Alexandria database"}, "values": {"sites": {"Ca1": {"Vzz_1e21_V_per_m2": 0.48, "asymmetry": 0.0, "isotope": "43Ca", "quadrupole_coupling_size_MHz": 0.476, "highest_NQR_line_MHz": 0.102}, "Ca2": {"Vzz_1e21_V_per_m2": 0.08, "asymmetry": 0.0, "isotope": "43Ca", "quadrupole_coupling_size_MHz": 0.075, "highest_NQR_line_MHz": 0.016}, "Ca3": {"Vzz_1e21_V_per_m2": 0.16, "asymmetry": 0.0, "isotope": "43Ca", "quadrupole_coupling_size_MHz": 0.159, "highest_NQR_line_MHz": 0.034}, "Pt1": {"Vzz_1e21_V_per_m2": -19.1, "asymmetry": 0.0, "Vzz_axis": "along c"}, "Pt2": {"Vzz_1e21_V_per_m2": -28.7, "asymmetry": 0.0, "Vzz_axis": "along c"}, "Pt3": {"Vzz_1e21_V_per_m2": -25.1, "asymmetry": 0.32, "Vzz_axis": "at 35° to its shortest bond (to Pt)"}, "Pt4": {"Vzz_1e21_V_per_m2": -24.2, "asymmetry": 0.27, "Vzz_axis": "at 35° to its shortest bond (to Pt)"}, "Ag": {"Vzz_1e21_V_per_m2": -0.54, "asymmetry": 0.0}}}, "ground_state": {"method": "r²SCAN", "program": "dft", "energy_above_hull_meV_per_atom": 0, "magnetic_order": "none"}, "notes_on_the_results": {"notes": ["By Löwdin's projections in the DFT code, Pt2's d orbitals hold 9.04 electrons, and dxy + dx²−y² − (dxz + dyz)/2 − dz² is +0.18, with z along the axis of Vzz; Pt3's d orbitals hold 9.04 electrons, and dxy + dx²−y² − (dxz + dyz)/2 − dz² is +0.20, with z along the axis of Vzz; Pt4's d orbitals hold 9.03 electrons, and dxy + dx²−y² − (dxz + dyz)/2 − dz² is +0.19, with z along the axis of Vzz. These counts move charge from anions to cations, so they compare only between sites with like neighbours, and to about 0.03 electron. A positive imbalance makes Vzz more positive, but uneven p orbitals, which aren't counted, often outweigh it.", "The gradient at Pt1, Pt2, Pt3 and Pt4 is what is left of large parts that cancel.", "At Ca1, Ca2, Ca3 and Ag, a coarser mesh of k-points may change the gradient by up to a quarter, or by 0.04 × 10²¹ V/m² where it is small.", "We haven't compared a gradient at Pt1, Pt2, Pt3 and Pt4 with measurement, so the known error doesn't cover it."]}, "run_times": {"this_property": ["r²SCAN single point with electric field gradients (12 atoms, 864 k-points): 72 s on 4 vCPUs (Intel Xeon).", "r²SCAN single point with electric field gradients on a coarser k-mesh as a check (12 atoms, 500 k-points): 1.7 min on 4 vCPUs (Intel Xeon).", "r²SCAN single point (12 atoms, 500 k-points): 64 s on 4 vCPUs (AMD EPYC).", "Together these used 16 vCPU-minutes."]}}